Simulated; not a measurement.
{"material": "amorphous Si₆₆Al₃₄ oxynitride with 65% N", "nominal_atomic_percent": {"Al": 14.28, "N": 37.7, "O": 20.3, "Si": 27.72}, "how_its_cells_were_made": "The learned potential PET-MAD-S 1.6 cooled 6 melts of about 100 atoms (starting temperature 3800 to 4300 K) at 83 to 95 K/ps, with its pressure corrected to DFT's, to 45% of their starting temperature, and then to 300 K in a few ps. VASP, in r²SCAN+rVV10 without spin, then relaxed each glass's atoms and volume at 0 K. Springs kept the hot anions from pairing. So fast a quench leaves more disorder than a real glass has, and the composition may really crystallise or unmix.", "cell": "Number 4 of 6. One cell's values scatter about the glass's.", "atoms_in_the_cell": {"Al": 14, "N": 38, "O": 20, "Si": 28}, "structure": {"method": "A learned potential's quench, last relaxed in r²SCAN+rVV10 by our DFT code.", "cubic_cell_side_angstrom": 10.387, "positions_angstrom": {"Al": [[10.13, 1.3, 0.2], [8.13, 0.17, 8.27], [2.77, 7.63, 8.1], [6.85, 2.96, 2.1], [7.98, 6.87, 9.35], [3.39, 5.42, 3.12], [10.1, 4.52, 0.02], [6.47, 5.48, 0.67], [6.65, 5.46, 3.86], [9.92, 3.52, 3.96], [1.7, 5.69, 5.87], [7.99, 2.97, 6.58], [7.49, 0.5, 5.7], [0.78, 6.14, 2.58]], "N": [[7.73, 6.47, 5.17], [4.97, 6.67, 0.8], [2.42, 0.91, 4.26], [3.96, 2.98, 5.37], [2.59, 10.09, 9.49], [0.96, 8.28, 8.08], [6.71, 3.66, 0.43], [10.13, 0.35, 8.85], [2.01, 6.24, 4.08], [9.93, 7.6, 2.18], [7.32, 1.25, 9.46], [7.07, 9.58, 6.98], [2.93, 3.58, 2.93], [7.57, 3.8, 8.11], [6.16, 3.62, 3.64], [6.56, 1.17, 1.73], [4.79, 3.68, 8.27], [5.66, 8.1, 5.56], [1.46, 1.87, 0.91], [5.41, 9.61, 10.22], [0.87, 9.6, 0.64], [3.35, 4.17, 0.32], [7.49, 7.9, 0.45], [4.69, 7.91, 7.92], [7.41, 5.83, 2.28], [5.09, 0.79, 3.96], [3.0, 7.08, 6.25], [5.92, 8.83, 2.56], [4.54, 1.52, 10.04], [0.03, 6.23, 6.26], [7.75, 0.18, 3.95], [3.62, 8.71, 3.91], [9.01, 5.89, 0.1], [2.42, 4.46, 6.92], [8.47, 7.47, 7.77], [8.7, 1.3, 6.81], [0.04, 10.31, 3.36], [5.3, 5.31, 6.58]], "O": [[6.45, 5.89, 9.16], [9.0, 2.42, 2.93], [0.31, 2.77, 7.47], [9.27, 8.65, 5.87], [2.78, 6.6, 9.45], [0.85, 4.6, 9.16], [4.93, 6.31, 3.73], [3.34, 0.01, 1.88], [4.59, 0.11, 7.59], [2.53, 6.23, 1.71], [1.3, 8.77, 4.98], [8.85, 3.98, 5.39], [9.28, 2.87, 10.23], [9.93, 5.28, 3.73], [9.1, 0.19, 1.41], [6.56, 2.09, 5.79], [0.78, 0.48, 6.22], [2.52, 2.53, 8.73], [0.72, 4.41, 1.55], [1.01, 3.05, 4.71]], "Si": [[10.24, 9.25, 1.96], [6.12, 4.72, 8.07], [8.99, 0.78, 3.0], [2.54, 2.65, 4.34], [3.62, 0.02, 3.49], [0.97, 9.51, 9.24], [4.21, 0.04, 9.21], [1.07, 10.35, 4.72], [4.72, 6.91, 6.53], [2.24, 0.33, 0.74], [2.5, 7.77, 4.73], [10.3, 1.24, 7.31], [10.04, 7.69, 7.09], [3.89, 3.01, 9.53], [5.41, 2.43, 4.61], [9.21, 5.67, 5.22], [8.5, 6.85, 1.45], [6.06, 0.83, 0.16], [5.41, 9.18, 7.08], [7.76, 7.94, 6.22], [2.14, 3.43, 1.41], [5.16, 7.99, 3.84], [6.34, 0.08, 2.99], [1.52, 3.65, 8.1], [5.85, 8.22, 0.82], [3.47, 5.98, 0.34], [4.04, 4.02, 6.75], [7.66, 2.94, 9.62]]}}, "density": {"method": "The volume that VASP's r²SCAN+rVV10 gave after the learned potential's quench.", "known_error": "It was 4% from the measured density (root mean square) in 45 oxide glasses and dense films.", "g_per_cm3": 2.99}, "thermal_conductivity": {"method": "Calculated by the harmonic theory of Allen and Feldman, in r²SCAN+rVV10 without spin, by our plane-wave PAW DFT code. That relaxed the cell's atoms again at its volume, to 0.003 eV/Å, and found its force constants by perturbation theory, at 500 eV and Γ. They were interpolated to 4×4×4 wavevectors, with the long-ranged forces of the Born charges. A mode's diffusivity sums its couplings to the others by the heat flux, and we gave that sum's delta function a Gaussian's standard deviation of 1.7 meV, which is four spacings of the lower half of the modes. The modes have Bose–Einstein statistics, and the structure is frozen at every temperature. Anharmonicity, the long free paths of sound waves, any electrons' heat and a film's interfaces are left out.", "known_error": "It usually reads low, and it failed its check on films. For about 55 bulk oxide glasses at room temperature, it gave a median 0.8 of the measured value, and 0.65 to 1.1 for eight in ten. About a quarter of those were measured as diffusivities, which we multiplied by our own heat capacities. For 19 oxide and nitride films the median was 0.8 too, but that range was 0.5 to 1.6, and it predicted the changes between one laboratory's films no better than assuming none. In–Zn and In–Ga–Zn oxides read 0.45 to 0.75, and no oxide of Hf or Zr could be checked. Other temperatures are nearly unchecked, and the cold values can be much lower still, as Si₃N₄'s was at 100 K.", "cautions": ["Some of these results are doubtful; see the notes after them."], "at_300_k_w_per_m_k": 1.36, "along_x_y_and_z_at_300_k_w_per_m_k": [1.43, 1.32, 1.32], "by_temperature_w_per_m_k": {"100 K": 0.525, "150 K": 0.828, "200 K": 1.06, "250 K": 1.23, "300 K": 1.36, "400 K": 1.53, "500 K": 1.63, "600 K": 1.7}, "notes_on_the_results": {"cautions": ["In this cell, some interpolated modes away from Γ are imaginary, and are left out.", "In this cell, halving or doubling the Gaussian changes the value at 100 K by 16%."]}}, "dielectric_response": {"method": "Perturbation theory in r²SCAN+rVV10 by our DFT code, on a shifted 2×2×2 mesh, with the ions' part from the harmonic modes at Γ. One soft mode can dominate that part in a cell.", "known_error": "These weren't themselves checked against measurements. In 356 oxide cells both constants were a median 2% above those of a method in VASP, whose static constant erred by about 25% against measured oxides. That one was 1.6 to 1.8 times too high for five of nine films with much La or Zr, and only 0.4 to 0.6 of the four highest measured constants, those of Nb₂O₅, SrTa₂O₆, LaLuO₃ and a bismuth borate.", "electronic_dielectric_constant": 3.62, "static_dielectric_constant": 8.42, "mean_born_charges_e": {"Al": 2.82, "N": -2.35, "O": -1.99, "Si": 3.21}}, "run_times": ["r²SCAN+rVV10 relaxation, perturbation theory with a field and Allen–Feldman sums in our DFT code (100 atoms): 373 s on 16 vCPUs (AMD EPYC)."]}